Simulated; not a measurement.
{"material": "P4/nmm ZrSiS(001) on P4/mmm TiAlN₂(001) [rock salt (100)]", "family": "joints between two conductors", "design": {"substrate": "TiAlN2", "film": "ZrSiS", "fit": 1}, "method": "One abrupt interface between two stoichiometric slabs in vacuum, at 0 K, with the film strained to the substrate. Indices are on the axes of each space group's standard setting. Each crystal was relaxed beforehand in r²SCAN+rVV10 in VASP. The learned potential PET-MAD ranked its faces and endings, and with D3 chose the arrangement, and but for magnetic metals and some other magnets set the film's thinning and inner displacements and each slab's far face, which DFT holds as they are. r²SCAN+rVV10 in our DFT code (PAW, 480 eV, dipole correction) relaxed up to 6 Å on each side of the interface, and the same atoms of each slab alone, for up to three pairs of endings. The values are those of the pair with the highest work of separation less the cost of its two cuts, which is the potential's less what the bare slabs gain in DFT.", "check_against_measurements": {"summary": "The works were compared with published values for 30 pairs. The 6 pairs of solid elements, whose values rest on estimated surface energies, were 0.27 J/m² off (root mean square), but the 24 of a metal on a carbide, nitride or boride, mostly measured as liquid drops and then raised by 28% (the median by which the solid metals' calculated surface energies exceed their liquids' measured surface tensions), were 1.3 J/m² too high on average, and their differences hardly beat predicting none (1.15 against 1.26 J/m²). The work functions of 41 faces, nearly all of elements, were 0.31 eV off, and 0.11 eV too low on average. Works between other compounds, and the distance, are unchecked. About a fifth of the library was added after this comparison: most of its magnets, ordered alloys and semimetals, every crystal of over 24 atoms, and those with Pr, Nd or a noble gas.", "properties": {"work of separation": {"bar": "missed, with an error in a change of 1.18 J/m², against a bar of 0.45 and 1.44 for predicting no change", "least_change_taken_as_resolved": "1.45 J/m²"}, "contact potential": {"bar": "missed, with an error in a change of 0.41 eV, against a bar of 0.30 and 0.82 for predicting no change", "least_change_taken_as_resolved": "0.45 eV"}}}, "warnings": ["Under this face, TiAlN₂'s ordered cell has planes with unlike shares of Al and Ti, where a random alloy's are alike. So its bare levels and the values belong to this ordering and ending, and needn't be the alloy's.", "TiAlN₂ is a small ordered cell, which stands for a crystal whose mixed atoms are usually disordered.", "Nothing tests how far the two crystals would react in time, or whether this interface could be grown. Other faces, endings or oxygen contents can give very different values."], "caution": "Some of these results are doubtful; see the notes after them.", "substrate": {"formula": "TiAlN2", "space_group": "P4/mmm", "lattice_lengths_A": [2.923, 2.923, 4.207], "face": "(001)", "cells_in_the_ending": 1, "outer_planes_before_relaxing": "TiN, AlN at 2.1 Å", "on_the_relaxed_bare_face": "each element's outermost atom lies at a depth of 0.0 Å for N, 0.0 Å for Ti and 2.1 Å for Al", "bare_work_function_eV": 1.68}, "film": {"formula": "ZrSiS", "space_group": "P4/nmm", "lattice_lengths_A": [3.544, 3.544, 8.116], "face": "(001)", "cells_in_the_ending": 1, "outer_planes_before_relaxing": "S, Zr at 0.9 Å", "on_the_relaxed_bare_face": "each element's outermost atom lies at a depth of 0.0 Å for S, 1.0 Å for Zr and 3.1 Å for Si", "note": "The lattice lengths are the unstrained crystal's, and the bare levels the strained film's.", "bare_work_function_eV": 4.8}, "fit": "9 cells of ZrSiS(001) on 13 of TiAlN₂(001), with [010] along [320], in 111.1 Å² and 264 atoms; the film is strained by −0.9% and −0.9% in the plane and +0.9% along its normal", "values": {"work_of_separation_J_per_m2": 1.34, "shortest_distance_across_A": 2.51, "contact_potential_eV": 3.12}, "standard_errors": {}, "definitions": {"work_of_separation_J_per_m2": "The energy to part the interface into two relaxed slabs, with the film still strained.", "shortest_distance_across_A": "The shortest distance between an atom of the substrate and one of the film.", "contact_potential_eV": "The film's work function less the substrate's, on the bare faces that join."}, "search": ["the learned potential PET-MAD, with D3's dispersion, relaxed 32 placings of 2 pairs of endings, and has a work of separation of 1.28 J/m² for this one", "TiAlN₂ ends, before relaxing and in one cell of its face, in TiN, AlN at 2.1 Å", "ZrSiS ends, before relaxing and in one cell of its face, in S, Zr at 0.9 Å", "TiAlN₂'s indices are on its ordered cell's axes, and its (001) is the (100) face of its parent rock salt"], "other_endings": ["in the same DFT with TiAlN₂ ending in AlN, TiN at 2.1 Å, which ranks 0.51 J/m² behind: contact potential +2.18 eV and work of separation 0.83 J/m², with a bare work function of 2.62 eV for TiAlN₂ and S–Al nearest across (its joined cell's furthest atom, of Al, moved 0.28 Å)"], "bonding": "shortest distance across 2.51 Å (S–Ti, the film's atom first); contacts within 1.17 times their covalent radii and 0.7 Å of both atoms' shortest: S–Ti 8.1 per nm² at 2.51–2.78 Å, Zr–Ti 3.6 per nm² at 3.73 Å", "structure": {"cell_A": [[-8.77, -5.847, 0.0], [5.847, -8.77, 0.0], [0.0, 0.0, 40.96]], "symbols": "Al N Ti N Al N Ti N Al N Ti N Al N Ti N Al N Ti N Al N Ti N Al N Ti N Al N Ti N Al N Ti N Al N Ti N Al N Ti N Al N Ti N Al N Ti N Al N Ti N Al N Ti N Al N Ti N Al N Ti N Al N Ti N Al N Ti N Al N Ti N Al N Ti N Al N Ti N Al N Ti N Al N Ti N Al N Ti N Al N Ti N Al N Ti N Al N Ti N Al N Ti N Al N Ti N Al N Ti N Al N Ti N Al N Ti N Al N Ti N Al N Ti N Al N Ti N Al N Ti N Al N Ti N Al N Ti N S Zr Si Si Zr S S Zr Si Si Zr S S Zr Si Si Zr S S Zr Si Si Zr S S Zr Si Si Zr S S Zr Si Si Zr S S Zr Si Si Zr S S Zr Si Si Zr S S Zr Si Si Zr S S Zr Si Si Zr S S Zr Si Si Zr S S Zr Si Si Zr S S Zr Si Si Zr S S Zr Si Si Zr S S Zr Si Si Zr S S Zr Si Si Zr S S Zr Si Si Zr S S Zr Si Si Zr S", "substrate_atoms": 156, "positions_from_the_learned_potential_A": [[-5.85, -8.77, 6.78], [-4.39, -7.31, 6.69], [-4.39, -7.31, 8.85], [-5.85, -8.77, 8.86], [-5.85, -8.77, 10.94], [-4.39, -7.31, 10.94], [-4.38, -7.31, 13.02], [-5.85, -8.77, 13.0], [-5.84, -8.77, 15.09], [-4.39, -7.31, 15.08], [-4.39, -7.31, 17.1], [-5.84, -8.78, 17.05], [-5.85, -5.84, 6.78], [-4.39, -4.38, 6.69], [-4.39, -4.39, 8.85], [-5.85, -5.85, 8.86], [-5.85, -5.85, 10.94], [-4.39, -4.39, 10.94], [-4.38, -4.38, 13.02], [-5.84, -5.85, 13.0], [-5.85, -5.83, 15.11], [-4.37, -4.39, 15.1], [-4.37, -4.41, 17.22], [-5.84, -5.84, 17.09], [-2.92, -11.69, 6.78], [-1.47, -10.23, 6.69], [-1.46, -10.23, 8.85], [-2.92, -11.69, 8.86], [-2.92, -11.69, 10.94], [-1.46, -10.23, 10.94], [-1.46, -10.23, 13.02], [-2.92, -11.7, 13.0], [-2.92, -11.7, 15.09], [-1.46, -10.23, 15.07], [-1.46, -10.23, 17.1], [-2.93, -11.69, 17.05], [-2.92, -8.77, 6.78], [-1.47, -7.31, 6.69], [-1.46, -7.31, 8.85], [-2.92, -8.77, 8.86], [-2.92, -8.77, 10.94], [-1.46, -7.31, 10.94], [-1.46, -7.31, 13.02], [-2.92, -8.77, 13.0], [-2.92, -8.77, 15.09], [-1.45, -7.32, 15.08], [-1.46, -7.34, 17.21], [-2.93, -8.78, 17.05], [-2.92, -5.84, 6.78], [-1.47, -4.38, 6.69], [-1.46, -4.39, 8.85], [-2.92, -5.85, 8.86], [-2.92, -5.85, 10.94], [-1.46, -4.39, 10.94], [-1.46, -4.38, 13.02], [-2.92, -5.85, 13.01], [-2.9, -5.84, 15.1], [-1.46, -4.38, 15.1], [-1.44, -4.37, 17.22], [-2.9, -5.87, 17.04], [-2.92, -2.92, 6.78], [-1.47, -1.46, 6.69], [-1.46, -1.46, 8.85], [-2.92, -2.92, 8.86], [-2.92, -2.92, 10.94], [-1.46, -1.46, 10.94], [-1.47, -1.47, 13.02], [-2.92, -2.92, 13.01], [-2.92, -2.92, 15.15], [-1.47, -1.46, 15.1], [-1.48, -1.44, 17.22], [-2.92, -2.93, 17.17], [-0.0, -11.69, 6.78], [1.46, -10.23, 6.69], [1.46, -10.23, 8.85], [-0.0, -11.69, 8.86], [-0.0, -11.69, 10.94], [1.46, -10.23, 10.94], [1.46, -10.24, 13.02], [0.0, -11.7, 13.01], [0.01, -11.71, 15.1], [1.46, -10.24, 15.1], [1.44, -10.25, 17.21], [-0.02, -11.72, 17.04], [-0.0, -8.77, 6.78], [1.46, -7.31, 6.69], [1.46, -7.31, 8.85], [-0.0, -8.77, 8.86], [0.0, -8.77, 10.94], [1.46, -7.31, 10.94], [1.46, -7.31, 13.02], [0.0, -8.77, 13.0], [0.02, -8.76, 15.11], [1.45, -7.3, 15.08], [1.47, -7.29, 17.21], [0.01, -8.78, 17.09], [-0.0, -5.84, 6.78], [1.46, -4.38, 6.69], [1.46, -4.39, 8.85], [-0.0, -5.85, 8.86], [-0.0, -5.85, 10.94], [1.46, -4.39, 10.94], [1.46, -4.39, 13.02], [-0.0, -5.85, 13.0], [-0.01, -5.86, 15.11], [1.46, -4.39, 15.08], [1.47, -4.39, 17.1], [-0.01, -5.84, 17.09], [-0.0, -2.92, 6.78], [-7.31, -7.31, 6.69], [-7.31, -7.31, 8.85], [-0.0, -2.92, 8.86], [-0.0, -2.92, 10.94], [-7.31, -7.31, 10.94], [-7.31, -7.31, 13.02], [-0.0, -2.92, 13.01], [-0.01, -2.91, 15.1], [-7.3, -7.3, 15.08], [-7.28, -7.31, 17.21], [0.02, -2.9, 17.04], [-2.92, -14.61, 6.78], [-1.47, -13.15, 6.69], [-1.46, -13.16, 8.85], [5.85, -8.77, 8.86], [0.0, 0.0, 10.94], [-1.46, -13.16, 10.94], [-1.46, -13.16, 13.02], [-0.0, -0.0, 13.0], [-8.76, -5.86, 15.11], [-1.47, -13.17, 15.08], [-1.48, -13.16, 17.21], [-0.01, -0.01, 17.1], [2.92, -8.77, 6.78], [4.38, -7.31, 6.69], [4.38, -7.31, 8.85], [2.92, -8.77, 8.86], [2.92, -8.77, 10.94], [4.39, -7.31, 10.94], [4.39, -7.31, 13.02], [2.92, -8.77, 13.01], [2.91, -8.78, 15.1], [4.39, -7.31, 15.08], [4.39, -7.31, 17.1], [2.9, -8.75, 17.04], [2.92, -5.84, 6.78], [-4.39, -10.23, 6.69], [-4.39, -10.23, 8.85], [2.92, -5.85, 8.86], [2.92, -5.85, 10.94], [-4.39, -10.23, 10.94], [-4.38, -10.23, 13.02], [2.92, -5.85, 13.0], [2.92, -5.85, 15.09], [-4.38, -10.23, 15.06], [-4.38, -10.24, 17.19], [2.93, -5.84, 17.05], [-1.95, -10.72, 34.27], [-2.44, -13.15, 33.3], [-0.98, -12.18, 31.13], [-3.41, -11.69, 31.13], [-1.95, -10.72, 28.96], [-2.44, -13.16, 28.06], [-1.95, -10.72, 26.05], [-2.44, -13.15, 25.15], [-0.98, -12.16, 22.98], [-3.41, -11.69, 22.97], [-1.94, -10.69, 20.83], [-2.36, -13.12, 19.78], [3.89, -6.82, 34.27], [3.41, -9.26, 33.3], [4.87, -8.29, 31.13], [2.43, -7.8, 31.13], [3.9, -6.82, 28.96], [3.41, -9.26, 28.06], [3.89, -6.82, 26.05], [3.41, -9.26, 25.15], [4.88, -8.28, 22.98], [2.45, -7.79, 22.98], [3.92, -6.83, 20.83], [3.52, -9.32, 19.84], [0.97, -8.77, 34.27], [0.48, -11.21, 33.3], [1.94, -10.24, 31.13], [-0.49, -9.75, 31.13], [0.97, -8.77, 28.96], [0.48, -11.21, 28.06], [0.97, -8.77, 26.05], [0.48, -11.21, 25.15], [1.95, -10.22, 23.0], [-0.49, -9.73, 22.98], [1.0, -8.75, 20.85], [0.55, -11.09, 19.84], [-3.9, -7.8, 34.27], [-4.39, -10.23, 33.3], [-2.93, -9.26, 31.13], [-5.36, -8.77, 31.13], [-3.9, -7.8, 28.96], [-4.39, -10.23, 28.06], [-3.9, -7.8, 26.05], [-4.39, -10.23, 25.15], [-2.93, -9.25, 22.97], [-5.37, -8.77, 22.97], [-3.93, -7.78, 20.83], [-4.39, -10.23, 19.78], [1.94, -3.9, 34.27], [1.46, -6.33, 33.3], [2.92, -5.36, 31.13], [0.48, -4.87, 31.13], [1.95, -3.9, 28.96], [1.46, -6.34, 28.06], [1.94, -3.9, 26.05], [1.46, -6.33, 25.15], [2.92, -5.36, 22.97], [0.48, -4.88, 22.98], [1.93, -3.92, 20.83], [1.49, -6.41, 19.78], [-0.98, -5.85, 34.27], [-1.47, -8.28, 33.3], [-0.0, -7.31, 31.13], [-2.44, -6.82, 31.13], [-0.98, -5.85, 28.96], [-1.46, -8.28, 28.06], [-0.98, -5.85, 26.05], [-1.47, -8.28, 25.15], [-0.01, -7.31, 22.99], [-2.46, -6.82, 22.98], [-1.0, -5.86, 20.85], [-1.5, -8.2, 19.78], [-5.85, -4.87, 34.27], [-6.34, -7.31, 33.3], [-4.88, -6.34, 31.13], [-7.31, -5.85, 31.13], [-5.85, -4.88, 28.96], [-6.34, -7.31, 28.06], [-5.85, -4.87, 26.05], [-6.34, -7.31, 25.15], [-4.89, -6.33, 22.98], [-7.31, -5.85, 22.99], [-5.87, -4.84, 20.85], [-6.42, -7.34, 19.78], [-0.0, -0.97, 34.27], [-0.49, -3.41, 33.3], [0.97, -2.44, 31.13], [-1.46, -1.95, 31.13], [-0.0, -0.98, 28.96], [-0.49, -3.41, 28.06], [-0.0, -0.97, 26.05], [-0.49, -3.41, 25.15], [0.97, -2.45, 22.98], [-1.46, -1.96, 23.0], [0.01, -1.0, 20.86], [-0.56, -3.52, 19.84], [-2.93, -2.92, 34.27], [-3.41, -5.36, 33.3], [-1.95, -4.39, 31.13], [-4.39, -3.9, 31.13], [-2.93, -2.93, 28.96], [-3.41, -5.36, 28.06], [-2.93, -2.92, 26.05], [-3.41, -5.36, 25.15], [-1.96, -4.39, 23.0], [-4.4, -3.89, 23.0], [-2.93, -2.92, 20.89], [-3.53, -5.29, 19.84]], "relaxed_positions_A": [[-5.85, -8.77, 6.78], [-4.39, -7.31, 6.69], [-4.39, -7.31, 8.85], [-5.85, -8.77, 8.86], [-5.85, -8.77, 10.94], [-4.39, -7.31, 10.94], [-4.39, -7.3, 13.04], [-5.85, -8.77, 13.0], [-5.85, -8.77, 15.12], [-4.38, -7.31, 15.1], [-4.4, -7.3, 17.17], [-5.84, -8.78, 17.08], [-5.85, -5.84, 6.78], [-4.39, -4.38, 6.69], [-4.39, -4.39, 8.85], [-5.85, -5.85, 8.86], [-5.85, -5.85, 10.94], [-4.39, -4.39, 10.94], [-4.38, -4.38, 13.04], [-5.84, -5.84, 13.01], [-5.86, -5.83, 15.15], [-4.38, -4.38, 15.13], [-4.36, -4.42, 17.32], [-5.84, -5.84, 17.13], [-2.92, -11.69, 6.78], [-1.47, -10.23, 6.69], [-1.46, -10.23, 8.85], [-2.92, -11.69, 8.86], [-2.92, -11.69, 10.94], [-1.46, -10.23, 10.94], [-1.46, -10.23, 13.04], [-2.92, -11.69, 13.0], [-2.92, -11.69, 15.12], [-1.46, -10.23, 15.1], [-1.46, -10.21, 17.17], [-2.93, -11.68, 17.08], [-2.92, -8.77, 6.78], [-1.47, -7.31, 6.69], [-1.46, -7.31, 8.85], [-2.92, -8.77, 8.86], [-2.92, -8.77, 10.94], [-1.46, -7.31, 10.94], [-1.45, -7.31, 13.04], [-2.92, -8.77, 13.0], [-2.92, -8.77, 15.12], [-1.45, -7.32, 15.11], [-1.48, -7.33, 17.31], [-2.93, -8.78, 17.08], [-2.92, -5.84, 6.78], [-1.47, -4.38, 6.69], [-1.46, -4.39, 8.85], [-2.92, -5.85, 8.86], [-2.92, -5.85, 10.94], [-1.46, -4.39, 10.94], [-1.46, -4.38, 13.04], [-2.92, -5.85, 13.01], [-2.9, -5.83, 15.13], [-1.46, -4.38, 15.13], [-1.43, -4.37, 17.32], [-2.9, -5.87, 17.07], [-2.92, -2.92, 6.78], [-1.47, -1.46, 6.69], [-1.46, -1.46, 8.85], [-2.92, -2.92, 8.86], [-2.92, -2.92, 10.94], [-1.46, -1.46, 10.94], [-1.47, -1.46, 13.04], [-2.92, -2.92, 13.01], [-2.92, -2.92, 15.19], [-1.47, -1.46, 15.13], [-1.48, -1.43, 17.32], [-2.92, -2.92, 17.22], [-0.0, -11.69, 6.78], [1.46, -10.23, 6.69], [1.46, -10.23, 8.85], [-0.0, -11.69, 8.86], [0.0, -11.69, 10.94], [1.46, -10.23, 10.94], [1.46, -10.24, 13.04], [0.0, -11.7, 13.01], [0.01, -11.71, 15.13], [1.46, -10.24, 15.13], [1.43, -10.25, 17.32], [-0.02, -11.71, 17.07], [-0.0, -8.77, 6.78], [1.46, -7.31, 6.69], [1.46, -7.31, 8.85], [-0.0, -8.77, 8.86], [0.0, -8.77, 10.94], [1.46, -7.31, 10.94], [1.45, -7.31, 13.04], [0.0, -8.77, 13.01], [0.02, -8.76, 15.15], [1.45, -7.3, 15.11], [1.48, -7.29, 17.31], [0.01, -8.77, 17.13], [-0.0, -5.84, 6.78], [1.46, -4.38, 6.69], [1.46, -4.39, 8.85], [-0.0, -5.85, 8.86], [0.0, -5.85, 10.94], [1.46, -4.39, 10.94], [1.46, -4.39, 13.04], [-0.0, -5.84, 13.01], [-0.02, -5.86, 15.15], [1.46, -4.38, 15.1], [1.46, -4.4, 17.17], [-0.01, -5.84, 17.13], [-0.0, -2.92, 6.78], [-7.31, -7.31, 6.69], [-7.31, -7.31, 8.85], [-0.0, -2.92, 8.86], [0.0, -2.92, 10.94], [-7.31, -7.31, 10.94], [-7.31, -7.3, 13.04], [-0.0, -2.92, 13.01], [-0.01, -2.9, 15.13], [-7.3, -7.3, 15.11], [-7.29, -7.33, 17.31], [0.02, -2.9, 17.07], [-2.92, -14.61, 6.78], [-1.47, -13.15, 6.69], [-1.46, -13.16, 8.85], [5.85, -8.77, 8.86], [0.0, 0.0, 10.94], [-1.46, -13.16, 10.94], [-1.46, -13.16, 13.04], [-0.0, -0.0, 13.01], [-8.76, -5.86, 15.15], [-1.47, -13.17, 15.11], [-1.48, -13.13, 17.3], [-0.0, -0.01, 17.13], [2.92, -8.77, 6.78], [4.38, -7.31, 6.69], [4.38, -7.31, 8.85], [2.92, -8.77, 8.86], [2.92, -8.77, 10.94], [4.39, -7.31, 10.94], [4.39, -7.31, 13.04], [2.92, -8.77, 13.01], [2.9, -8.78, 15.13], [4.38, -7.31, 15.1], [4.4, -7.31, 17.17], [2.9, -8.75, 17.07], [2.92, -5.84, 6.78], [-4.39, -10.23, 6.69], [-4.39, -10.23, 8.85], [2.92, -5.85, 8.86], [2.92, -5.85, 10.94], [-4.39, -10.23, 10.94], [-4.38, -10.23, 13.03], [2.92, -5.85, 13.0], [2.92, -5.85, 15.12], [-4.38, -10.23, 15.09], [-4.38, -10.23, 17.29], [2.93, -5.84, 17.08], [-1.95, -10.72, 34.3], [-2.44, -13.15, 33.33], [-0.98, -12.18, 31.16], [-3.41, -11.69, 31.16], [-1.95, -10.72, 28.99], [-2.44, -13.16, 28.09], [-1.95, -10.72, 26.08], [-2.44, -13.15, 25.18], [-0.98, -12.17, 22.99], [-3.41, -11.69, 22.99], [-1.94, -10.69, 20.84], [-2.38, -13.12, 19.78], [3.89, -6.82, 34.3], [3.41, -9.26, 33.33], [4.87, -8.29, 31.16], [2.43, -7.8, 31.16], [3.9, -6.82, 28.99], [3.41, -9.26, 28.09], [3.89, -6.82, 26.08], [3.41, -9.26, 25.18], [4.88, -8.28, 22.99], [2.44, -7.79, 22.99], [3.92, -6.84, 20.84], [3.53, -9.32, 19.82], [0.97, -8.77, 34.3], [0.48, -11.2, 33.33], [1.94, -10.23, 31.16], [-0.49, -9.74, 31.16], [0.97, -8.77, 28.99], [0.48, -11.21, 28.09], [0.97, -8.77, 26.08], [0.48, -11.21, 25.18], [1.95, -10.22, 23.0], [-0.49, -9.73, 22.99], [1.0, -8.75, 20.87], [0.55, -11.08, 19.82], [-3.9, -7.79, 34.3], [-4.39, -10.23, 33.33], [-2.93, -9.26, 31.16], [-5.36, -8.77, 31.16], [-3.9, -7.8, 28.99], [-4.39, -10.23, 28.09], [-3.9, -7.79, 26.08], [-4.39, -10.23, 25.18], [-2.93, -9.25, 22.99], [-5.37, -8.77, 22.99], [-3.93, -7.78, 20.84], [-4.39, -10.23, 19.8], [1.94, -3.9, 34.3], [1.46, -6.33, 33.33], [2.92, -5.36, 31.16], [0.48, -4.87, 31.16], [1.95, -3.9, 28.99], [1.46, -6.34, 28.09], [1.94, -3.9, 26.08], [1.46, -6.33, 25.18], [2.92, -5.36, 22.99], [0.48, -4.88, 22.99], [1.93, -3.93, 20.84], [1.49, -6.39, 19.78], [-0.98, -5.85, 34.3], [-1.46, -8.28, 33.33], [-0.0, -7.31, 31.16], [-2.44, -6.82, 31.16], [-0.98, -5.85, 28.99], [-1.46, -8.28, 28.09], [-0.98, -5.85, 26.08], [-1.47, -8.28, 25.18], [-0.0, -7.31, 23.0], [-2.45, -6.82, 22.99], [-1.01, -5.87, 20.87], [-1.5, -8.22, 19.78], [-5.85, -4.87, 34.3], [-6.34, -7.31, 33.33], [-4.88, -6.34, 31.16], [-7.31, -5.85, 31.16], [-5.85, -4.87, 28.99], [-6.34, -7.31, 28.09], [-5.85, -4.87, 26.08], [-6.34, -7.31, 25.18], [-4.89, -6.33, 22.99], [-7.31, -5.85, 23.0], [-5.87, -4.84, 20.87], [-6.4, -7.34, 19.78], [-0.0, -0.97, 34.3], [-0.49, -3.41, 33.33], [0.97, -2.44, 31.16], [-1.46, -1.95, 31.16], [-0.0, -0.98, 28.99], [-0.49, -3.41, 28.09], [-0.0, -0.97, 26.08], [-0.49, -3.41, 25.18], [0.97, -2.45, 22.99], [-1.46, -1.95, 23.0], [0.02, -1.0, 20.87], [-0.56, -3.54, 19.82], [-2.93, -2.92, 34.3], [-3.41, -5.36, 33.33], [-1.95, -4.39, 31.16], [-4.39, -3.9, 31.16], [-2.93, -2.93, 28.99], [-3.41, -5.36, 28.09], [-2.93, -2.92, 26.08], [-3.41, -5.36, 25.18], [-1.96, -4.39, 23.0], [-4.4, -3.89, 23.0], [-2.93, -2.92, 20.89], [-3.54, -5.29, 19.82]], "largest_force_eV_per_A": 0.037}, "notes_on_the_results": {"warnings": ["ZrSiS has few states at its Fermi level, which its faces, strain or doping can therefore move, and it's calculated without spin–orbit coupling."]}, "run_times": ["structure search with the learned potential PET-MAD and D3 (264 atoms): 504 s on 16 vCPUs (AMD EPYC).", "r²SCAN+rVV10 relaxation of a slab in our DFT code, 5 runs (108 to 264 atoms): 53 to 604 s each on 16 vCPUs (AMD EPYC).", "r²SCAN+rVV10 single point of a slab in our DFT code, 2 runs (264 atoms): 364 to 543 s each on 60 vCPUs (AMD EPYC, Intel Xeon).", "r²SCAN+rVV10 single point of a slab in our DFT code, 3 runs (108 to 156 atoms): 150 to 184 s each on 16 vCPUs (AMD EPYC, Intel Xeon)."]}